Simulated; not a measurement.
{"material": "amorphous Zr₆₁Ti₃₉ oxide", "nominal_atomic_percent": {"O": 66.67, "Ti": 13.0, "Zr": 20.33}, "how_its_cells_were_made": "The learned potential PET-MAD-S 1.6 cooled 6 melts of about 100 atoms (starting temperature 3600 to 4300 K) at 78 to 94 K/ps, with its pressure corrected to DFT's, to 45% of their starting temperature, and then to 300 K in a few ps. VASP, in r²SCAN+rVV10 without spin, then relaxed each glass's atoms and volume at 0 K. Springs kept the hot anions from pairing. So fast a quench leaves more disorder than a real glass has, and the composition may really crystallise or unmix.", "cell": "Number 4 of 6. One cell's values scatter about the glass's.", "atoms_in_the_cell": {"O": 66, "Ti": 13, "Zr": 20}, "structure": {"method": "A learned potential's quench, last relaxed in r²SCAN+rVV10 by our DFT code.", "cubic_cell_side_angstrom": 10.654, "positions_angstrom": {"O": [[8.33, 7.04, 10.65], [7.9, 3.94, 8.33], [5.41, 9.9, 1.54], [6.84, 9.51, 8.47], [5.48, 0.02, 6.57], [0.3, 2.65, 7.27], [3.07, 2.95, 8.12], [0.69, 10.42, 6.33], [10.39, 7.69, 1.99], [4.37, 0.45, 8.69], [7.2, 2.6, 1.31], [4.54, 1.8, 1.81], [3.77, 7.24, 7.03], [1.04, 7.43, 7.28], [2.79, 4.09, 1.34], [1.97, 8.39, 4.93], [8.05, 9.8, 5.53], [0.65, 2.13, 1.8], [2.59, 1.68, 0.13], [8.27, 9.84, 0.28], [3.86, 6.33, 4.61], [1.16, 3.97, 9.6], [10.48, 4.73, 2.09], [6.83, 0.44, 3.46], [2.98, 1.49, 5.91], [5.92, 8.06, 3.48], [2.25, 7.51, 2.39], [5.62, 5.23, 7.14], [8.94, 1.14, 2.22], [2.79, 3.61, 3.95], [10.61, 8.58, 9.55], [4.83, 3.28, 10.25], [5.75, 2.49, 7.47], [2.44, 7.75, 9.71], [1.22, 0.07, 9.14], [9.9, 2.02, 10.23], [6.51, 5.55, 4.76], [0.58, 6.38, 0.1], [1.33, 5.92, 4.16], [8.05, 6.94, 8.12], [9.57, 1.16, 4.77], [7.02, 2.46, 5.29], [5.67, 6.77, 9.3], [3.33, 5.43, 9.67], [6.24, 0.91, 10.25], [1.94, 0.72, 3.71], [4.56, 6.94, 1.48], [6.47, 5.14, 0.76], [10.27, 5.47, 8.21], [0.29, 3.48, 4.72], [9.01, 4.56, 10.63], [0.38, 10.3, 1.1], [9.92, 7.03, 4.84], [9.65, 9.02, 7.41], [2.86, 9.65, 7.11], [8.64, 1.03, 7.66], [8.61, 3.47, 3.35], [2.89, 9.68, 1.15], [6.0, 8.11, 6.26], [4.55, 8.94, 9.84], [5.05, 4.56, 2.73], [10.51, 9.4, 3.91], [8.85, 5.02, 5.98], [2.03, 5.12, 6.74], [4.06, 9.81, 4.36], [8.37, 6.05, 2.63]], "Ti": [[5.58, 3.47, 1.23], [8.03, 1.82, 3.99], [9.64, 6.17, 1.11], [0.79, 1.04, 10.63], [2.41, 6.75, 5.9], [0.96, 9.35, 7.92], [0.61, 7.77, 3.7], [9.38, 10.64, 6.32], [4.11, 1.7, 7.38], [2.46, 10.29, 5.4], [3.01, 3.61, 9.96], [5.31, 6.47, 5.87], [4.24, 7.08, 10.27]], "Zr": [[4.06, 8.73, 2.57], [0.02, 0.46, 3.07], [2.98, 5.38, 2.91], [6.18, 9.7, 4.85], [6.39, 6.15, 2.72], [7.32, 5.55, 9.57], [7.06, 4.09, 6.4], [4.25, 0.23, 0.1], [9.59, 6.82, 6.87], [2.69, 2.29, 2.44], [7.15, 0.39, 1.34], [9.95, 3.47, 8.7], [9.38, 3.12, 1.41], [6.74, 0.86, 8.29], [8.53, 8.66, 9.37], [4.83, 9.01, 7.82], [9.88, 4.99, 4.11], [1.46, 6.02, 8.96], [1.71, 3.23, 6.01], [1.19, 8.4, 0.6]]}}, "density": {"method": "The volume that VASP's r²SCAN+rVV10 gave after the learned potential's quench.", "known_error": "It was 4% from the measured density (root mean square) in 45 oxide glasses and dense films.", "g_per_cm3": 4.81}, "thermal_conductivity": {"method": "Calculated by the harmonic theory of Allen and Feldman, in r²SCAN+rVV10 without spin, by our plane-wave PAW DFT code. That relaxed the cell's atoms again at its volume, to 0.003 eV/Å, and found its force constants by perturbation theory, at 500 eV and Γ. They were interpolated to 4×4×4 wavevectors, with the long-ranged forces of the Born charges. A mode's diffusivity sums its couplings to the others by the heat flux, and we gave that sum's delta function a Gaussian's standard deviation of 1.2 meV, which is four spacings of the lower half of the modes. The modes have Bose–Einstein statistics, and the structure is frozen at every temperature. Anharmonicity, the long free paths of sound waves, any electrons' heat and a film's interfaces are left out.", "known_error": "It usually reads low, and it failed its check on films. For about 55 bulk oxide glasses at room temperature, it gave a median 0.8 of the measured value, and 0.65 to 1.1 for eight in ten. About a quarter of those were measured as diffusivities, which we multiplied by our own heat capacities. For 19 oxide and nitride films the median was 0.8 too, but that range was 0.5 to 1.6, and it predicted the changes between one laboratory's films no better than assuming none. In–Zn and In–Ga–Zn oxides read 0.45 to 0.75, and no oxide of Hf or Zr could be checked. Other temperatures are nearly unchecked, and the cold values can be much lower still, as Si₃N₄'s was at 100 K.", "at_300_k_w_per_m_k": 1.01, "along_x_y_and_z_at_300_k_w_per_m_k": [0.996, 0.983, 1.05], "by_temperature_w_per_m_k": {"100 K": 0.461, "150 K": 0.671, "200 K": 0.824, "250 K": 0.932, "300 K": 1.01, "400 K": 1.11, "500 K": 1.16, "600 K": 1.19}}, "dielectric_response": {"method": "Perturbation theory in r²SCAN+rVV10 by our DFT code, on a shifted 2×2×2 mesh, with the ions' part from the harmonic modes at Γ. One soft mode can dominate that part in a cell.", "known_error": "These weren't themselves checked against measurements. In 356 oxide cells both constants were a median 2% above those of a method in VASP, whose static constant erred by about 25% against measured oxides. That one was 1.6 to 1.8 times too high for five of nine films with much La or Zr, and only 0.4 to 0.6 of the four highest measured constants, those of Nb₂O₅, SrTa₂O₆, LaLuO₃ and a bismuth borate.", "electronic_dielectric_constant": 4.95, "static_dielectric_constant": 24.5, "mean_born_charges_e": {"O": -2.61, "Ti": 5.09, "Zr": 5.3}}, "run_times": ["r²SCAN+rVV10 relaxation, perturbation theory with a field and Allen–Feldman sums in our DFT code (99 atoms): 525 s on 16 vCPUs (AMD EPYC)."]}